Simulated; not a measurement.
{"formula": "Ag2Au6Sn", "space_group": "C2/m", "property": "electric field gradients and quadrupole couplings", "method": {"name": "r²SCAN", "program": "dft", "known_error": "These runs use's own PAW data, which differ from the ground state's."}, "notes": ["The gradients are for atoms at rest. Vzz is the tensor's principal value of largest size. A coupling is the size of eQVzz/h, for the isotope's tabulated quadrupole moment Q (Stone, IAEA, INDC(NDS)-0833, 2021). A site's number counts its element's sites in the structure's order.", "Spin–orbit coupling is left out, which can move the gradients at and beside Au and Sn. In our tests it moved some heavy elements' by next to nothing, and Bi's in Bi₂Se₃ by over half."], "caution": "Some of these results are doubtful; see the notes after them.", "structure": {"cell": {"a": 5.002, "b": 15.079, "c": 4.994, "beta": 119.03}, "sites": [["Ag", "4g", 0, 0.1692, 0], ["Au", "4i", 0.3319, 0, 0.1663], ["Au", "8j", 0.1659, 0.3316, 0.3338], ["Sn", "2c", 0, 0, 0.5]], "relaxed_in": "r²SCAN", "starting_structure": "a calculated one from the Alexandria database"}, "values": {"sites": {"Ag": {"Vzz_1e21_V_per_m2": -1.7, "asymmetry": 0.82}, "Au1": {"Vzz_1e21_V_per_m2": -6.01, "asymmetry": 0.57, "Vzz_axis": "along its bonds to Au and Sn", "isotope": "197Au", "quadrupole_coupling_size_MHz": 79.4, "highest_NQR_line_MHz": 41.8}, "Au2": {"Vzz_1e21_V_per_m2": -6.11, "asymmetry": 0.96, "Vzz_axis": "at 86° to its shortest bond (to Ag)", "isotope": "197Au", "quadrupole_coupling_size_MHz": 80.8, "highest_NQR_line_MHz": 46.2}, "Sn": {"Vzz_1e21_V_per_m2": 4.52, "asymmetry": 0.99}}}, "ground_state": {"method": "r²SCAN", "program": "dft", "energy_above_hull_meV_per_atom": 54, "magnetic_order": "none"}, "notes_on_the_results": {"notes": ["By Löwdin's projections in the DFT code, Au1's d orbitals hold 9.73 electrons, and dxy + dx²−y² − (dxz + dyz)/2 − dz² is +0.02, with z along the axis of Vzz; Au2's d orbitals hold 9.78 electrons, and dxy + dx²−y² − (dxz + dyz)/2 − dz² is −0.01, with z along the axis of Vzz. These counts move charge from anions to cations, so they compare only between sites with like neighbours, and to about 0.03 electron. A positive imbalance makes Vzz more positive, but uneven p orbitals, which aren't counted, often outweigh it.", "The gradient at Au1 and Au2 is less sure than the known error says. Those of linear gold(I) were 11 to 38% too small, and those of square-planar gold(III) up to 1.9 mm/s off, most of all where the measured one is near zero.", "At Ag and Sn, a coarser mesh of k-points may change the gradient by up to a quarter, or by 0.04 × 10²¹ V/m² where it is small.", "Where the asymmetry is near 1, Vzz's sign and axis say little.", "The remaining notes are on the crystal's structure and ground state.", "Another structure of this formula, one from Alexandria in space group C2/m too but with its atoms arranged differently, lies 9 meV per atom below the crystal."]}, "run_times": {"this_property": ["r²SCAN single point with electric field gradients (9 atoms, 2,816 k-points): 2.4 min on 16 vCPUs (Intel Xeon).", "r²SCAN single point with electric field gradients on a coarser k-mesh as a check (9 atoms, 1,404 k-points): 75 s on 16 vCPUs (Intel Xeon).", "r²SCAN single point (9 atoms, 600 k-points): 35 s on 16 vCPUs (Intel Xeon).", "Together these used 68 vCPU-minutes."]}}